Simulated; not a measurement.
{"what": "The passage of one Pd atom through monolayer 1T-SnS₂ with one S vacancy in the upper face.", "series": ["Metals through monolayer 1T-SnS₂ with one S vacancy in the upper face (the metal changes)", "Pd through openings in monolayer 1T-SnS₂ (the opening changes)", "Pd through sheets with one chalcogen vacancy in the upper face (the sheet changes)"], "method": "Plane-wave PAW DFT in our DFT code, with a smooth cutoff about 390 eV, Gaussian smearing of 0.01 eV, a dipole correction and a search for lower electronic states at each minimum and top. Structures, and every value that names no other method, are from r²SCAN+rVV10 on Γ alone, at its own lattice constant. The values of HSE06+rVV10, rev-vdW-DF2, RPBE are single points at those structures, and not their own minima or saddles. HSE06's rVV10 has our DFT code's own fitted damping. RPBE has no dispersion. Each value under energies includes the change that r²SCAN+rVV10 gave on a Γ-centred 3×3 k-mesh. The periodic cell is neutral, with one guest, and the sheet free-standing, with no substrate, metal film or field. Energies are static, with no zero-point or thermal terms, and with collinear spin and no spin–orbit coupling.", "search": "The learned potential PET-MAD-S 1.6 proposed the structures: it dropped the atom on up to ten spots of each face (or of one, where they're alike) and put it at 16 random places in the sheet, all within 2.7 Å of the defect's middle, and relaxed 14 ways through, of which 1 had its minima relaxed in DFT. The minima and tops given here were then relaxed in r²SCAN+rVV10, with every atom free and the cell fixed, the tops by a climbing elastic band. The atom was also dropped into the widest channel in r²SCAN+rVV10 itself. The path is the lowest over all those hops, which may be joined through copies by symmetry. Hops that looked far lower than the highest weren't climbed. No path was tried on which the atom stays behind in place of one of the sheet's, so a lower route may exist.", "lab_check": "The barriers are unchecked, as we found no measured one for a metal's passage through a known opening. Against related measurements, mostly on supported sheets or bulk crystals, r²SCAN+rVV10 missed two of our marks. Taking a top under the free atom's energy plus 0.3 eV as passable, it gave 4 of 5 reported outcomes (3 of them inferred with DFT's help), but not the only one that was blocked, Au at bilayer silica. For K on graphene it gave a binding 46% (0.46 eV) stronger, and a height just over 7% lower, than those on graphite, against marks of 25% and 7%. It met our marks on 6 bond lengths in graphene's holes (1.2% off on average; 4 are EXAFS fits of N-doped carbon powders) and on adatoms' sites and magnetism (5 of 6 right, but not Co's site).", "known_errors": "The search can miss a lower path or minimum. A second one, with other random starts and twice the effort, moved 5 of 58 random cases' barriers by over 0.1 eV: one down by 0.4 eV (53%), and four up by 8 to 14%. Another learned potential led DFT to a barrier over 0.1 eV lower in 2 of 27 (by 4 to 5%), and to such a deeper minimum in 1 of 28 (by 7% of its binding). Cells about twice as large moved 10 barriers by 0.05 eV on average (1.5% of their mean, but 45% of the smallest), and their binding energies by up to 7%, though the cases that depend most on the k-mesh weren't among them. In 4 cases VASP, on the same structures, differed by up to 0.02 eV in the barrier (at most 8%) and up to 0.13 eV in the binding energy (29% of that one).", "definitions": "A minimum counts if the guest has pulled none of the sheet's atoms from its place and lies within 3.5 Å of the defect's axis, or else only where no other was found. A landing is the lowest such one that an atom dropped from that side relaxed into, which can lie within the sheet, or at which the proposed paths stopped at over 2.0 Å from the middle on that side, if the way from there has the same top. A barrier is the path's top over that landing, so it leaves out the energy to get away again afterwards. The binding energy is the free atom's and the empty sheet's, less that of the deepest minimum that counts, which needn't lie on the path. A height is over the sheet's middle plane, as that lies about the atom. The solid metal is fcc Pd. An atom is out of its place if it has lost over half of its bonds or, except at a landing, if the guest has taken its site. Such exchanges weren't searched for, and can lie much deeper.", "empty_sheet": {"cell": "Sn16S31", "unstrained_lattice_constant_A": 3.655, "faces_are_alike": false, "widest_straight_channel_radius_to_the_nuclei_A": 1.97, "cell_moment_muB": {"r²SCAN+rVV10": 0.0, "HSE06+rVV10": 0.0, "rev-vdW-DF2": 0.0, "RPBE": 0.0}, "highest_filled_and_lowest_empty_level_from_the_upper_vacuum_eV": {"r²SCAN+rVV10": [-6.21, -5.1], "HSE06+rVV10": [-6.47, -4.92]}, "about": "This is the lowest form that was found from starts near the plain cut. One whose atoms have hopped to other sites could be lower.", "largest_move_as_the_opening_relaxed_A": 0.54}, "free_atom_moment_muB": {"r²SCAN+rVV10": 0.0, "HSE06+rVV10": 0.0, "rev-vdW-DF2": 0.0, "RPBE": 0.0}, "outcome": "On the way from below the atom meets a trap, out of which it has to climb about 1.5 eV in r²SCAN+rVV10, more than the barrier from that side.", "energies": {"barrier_from_above_eV": {"r²SCAN+rVV10": 1.38, "HSE06+rVV10": 1.2, "rev-vdW-DF2": 1.32, "RPBE": 1.51}, "barrier_from_below_eV": {"r²SCAN+rVV10": 1.17, "HSE06+rVV10": 0.94, "rev-vdW-DF2": 1.35, "RPBE": 1.38}, "binding_energy_eV": {"r²SCAN+rVV10": 4.73, "HSE06+rVV10": 4.18, "rev-vdW-DF2": 4.25, "RPBE": 3.23}, "top_over_the_free_atom_eV": {"r²SCAN+rVV10": -3.2, "HSE06+rVV10": -2.75, "rev-vdW-DF2": -2.69, "RPBE": -1.7}, "top_over_the_deepest_minimum_eV": {"r²SCAN+rVV10": 1.53, "HSE06+rVV10": 1.44, "rev-vdW-DF2": 1.56, "RPBE": 1.54}, "deepest_minimum_over_the_solid_metal_eV": {"r²SCAN+rVV10": -0.29}, "top_over_the_solid_metal_eV": {"r²SCAN+rVV10": 1.24}, "deepest_minimum_over_an_adatom_on_the_perfect_sheet_eV": {"r²SCAN+rVV10": -1.14, "HSE06+rVV10": -1.14, "rev-vdW-DF2": -0.92, "RPBE": -0.85}, "top_over_an_adatom_on_the_perfect_sheet_eV": {"r²SCAN+rVV10": 0.39, "HSE06+rVV10": 0.3, "rev-vdW-DF2": 0.64, "RPBE": 0.68}}, "rates": {"about": "log₁₀ of the passages a second of an atom at the upper landing, by Arrhenius's law with an assumed, and not calculated, attempt frequency of 10¹³ per second. It leaves out getting away on the far side, and the atom's leaving by easier ways.", "at_100_C": {"r²SCAN+rVV10": -5.6, "HSE06+rVV10": -3.2, "rev-vdW-DF2": -4.8, "RPBE": -7.4, "spread_in_decades": 4.2}, "at_400_C": {"r²SCAN+rVV10": 2.7, "HSE06+rVV10": 4.0, "rev-vdW-DF2": 3.1, "RPBE": 1.7, "spread_in_decades": 2.3}}, "landing_from_above": {"height_A": 1.57, "nearest_neighbours_A": {"Sn": [2.61, 2.61, 2.61]}, "guest_hirshfeld_moment_muB": 0.0, "guest_bader_charge_e": -0.38, "largest_move_of_a_sheet_atom_A": 0.6, "cell_moment_muB": {"r²SCAN+rVV10": 0.0, "HSE06+rVV10": 0.0, "rev-vdW-DF2": 0.0, "RPBE": 0.0}, "highest_filled_and_lowest_empty_level_from_the_upper_vacuum_eV": {"r²SCAN+rVV10": [-6.54, -4.94], "HSE06+rVV10": [-6.72, -4.77]}}, "landing_from_below": {"nearest_neighbours_A": {"S": [2.29, 2.29, 2.36], "Sn": [2.58]}, "guest_hirshfeld_moment_muB": 0.0, "guest_bader_charge_e": 0.1, "sheet_bonds_opened": ["S–Sn from 2.64 to 3.81 Å"], "largest_move_of_a_sheet_atom_A": 0.65, "cell_moment_muB": {"r²SCAN+rVV10": 0.0, "HSE06+rVV10": 0.0, "rev-vdW-DF2": 0.0, "RPBE": 0.0}, "highest_filled_and_lowest_empty_level_from_the_upper_vacuum_eV": {"r²SCAN+rVV10": [-5.95, -4.95], "HSE06+rVV10": [-6.23, -4.78]}}, "deepest_minimum": {"height_A": -0.69, "nearest_neighbours_A": {"S": [2.48, 2.48, 2.48], "Sn": [2.49, 2.49, 2.49]}, "guest_hirshfeld_moment_muB": 0.0, "guest_bader_charge_e": -0.14, "sheet_bonds_opened": ["S–Sn from 2.44 to 2.97 Å", "S–Sn from 2.44 to 2.97 Å"], "largest_move_of_a_sheet_atom_A": 0.55, "cell_moment_muB": {"r²SCAN+rVV10": 0.0, "HSE06+rVV10": 0.0, "rev-vdW-DF2": 0.0, "RPBE": 0.0}, "highest_filled_and_lowest_empty_level_from_the_upper_vacuum_eV": {"r²SCAN+rVV10": [-6.23, -4.9], "HSE06+rVV10": [-6.42, -4.72]}}, "top_of_the_path": {"height_A": 0.44, "nearest_neighbours_A": {"Sn": [2.49, 2.49, 2.51], "S": [2.61]}, "guest_hirshfeld_moment_muB": 0.0, "guest_bader_charge_e": -0.28, "sheet_bonds_opened": ["S–Sn from 2.55 to 3.36 Å", "S–Sn from 2.44 to 3.36 Å"], "sheet_bonds_made": ["S–Sn from 2.90 to 2.47 Å"], "largest_move_of_a_sheet_atom_A": 1.2, "cell_moment_muB": {"r²SCAN+rVV10": 0.0, "HSE06+rVV10": 0.0, "rev-vdW-DF2": 0.0, "RPBE": 0.0}, "highest_filled_and_lowest_empty_level_from_the_upper_vacuum_eV": {"r²SCAN+rVV10": [-5.97, -4.98], "HSE06+rVV10": [-6.3, -4.81]}, "energy_of_bending_the_sheet_alone_eV": 0.63}, "path": {"about": "From above to below, in r²SCAN+rVV10, without the finer mesh. Energies count from the landing from above, and the images' include the smearing's entropy.", "steps": [{"minimum_eV": 0.0, "height_A": 1.57, "nearest_neighbours_A": {"Sn": [2.61, 2.61, 2.61]}}, {"hop": "climbed", "top_eV": 1.42, "images_height_A": [1.57, 1.45, 0.44, -0.36, -0.66, -0.69], "images_eV": [0.0, 0.25, 1.42, 0.34, -0.06, -0.12], "images_cell_moment_muB": [0, 0, 0, 0, 0, 0]}, {"minimum_eV": -0.12, "height_A": -0.69, "nearest_neighbours_A": {"S": [2.48, 2.48, 2.48], "Sn": [2.49, 2.49, 2.49]}}, {"hop": "climbed", "top_eV": 0.89, "images_height_A": [-0.69, -0.7, -0.81, -1.38, -1.91, -1.94], "images_eV": [-0.12, -0.03, 0.42, 0.89, 0.74, 0.31], "images_cell_moment_muB": [0, 0, 0, 0, 0, 0]}, {"minimum_eV": 0.31, "nearest_neighbours_A": {"S": [2.29, 2.29, 2.36], "Sn": [2.58]}}], "crosses_this_far_from_the_axis_A": 0.0}, "structures": {"about": "Cartesian positions in Å, from r²SCAN+rVV10, of the guest and of 24 of the sheet's atoms about its way.", "cell": [[14.62, 0.0, 0.0], [-7.31, 12.662, 0.0], [0.0, 0.0, 17.0]], "empty": ["Sn -1.66 0.96 0.51", "S -1.89 -1.12 -1.50", "Sn -3.61 4.19 0.14", "S -1.78 3.39 1.67", "S -3.45 1.99 -1.14", "Sn -0.08 -2.30 -0.35", "S 1.70 -3.05 1.30", "S 0.00 -4.39 -1.63", "Sn 1.95 1.22 -0.35", "S 3.49 0.05 1.30", "S 1.73 -1.00 -1.58", "Sn -0.02 4.22 0.03", "S 1.86 3.09 1.40", "S 0.03 2.20 -1.50", "Sn 3.62 -2.09 -0.10", "S 3.64 -4.22 -1.51", "S 3.81 2.20 -1.63", "Sn -5.43 1.03 0.14", "S -3.83 -0.15 1.67", "S -5.50 -1.03 -1.41", "Sn -1.86 -5.31 -0.01", "Sn -3.67 -2.10 0.03", "S -1.75 -3.16 1.40", "S -3.67 -4.22 -1.45"], "landing_from_above": ["Pd 0.00 0.00 1.51", "Sn -1.79 1.03 -0.08", "S -1.86 -1.08 -1.56", "Sn -3.65 4.22 0.02", "S -1.81 3.14 1.46", "S -3.65 2.11 -1.45", "Sn 0.00 -2.07 -0.07", "S 1.82 -3.14 1.46", "S 0.00 -4.21 -1.45", "Sn 1.79 1.03 -0.07", "S 3.62 0.00 1.46", "S 1.86 -1.08 -1.56", "Sn 0.00 4.21 -0.01", "S 1.81 3.14 1.46", "S 0.00 2.15 -1.56", "Sn 3.65 -2.11 -0.01", "S 3.65 -4.23 -1.45", "S 3.65 2.11 -1.45", "Sn -5.48 1.05 0.02", "S -3.62 0.00 1.46", "S -5.49 -1.05 -1.45", "Sn -1.83 -5.27 0.02", "Sn -3.65 -2.11 -0.01", "S -1.81 -3.14 1.46", "S -3.65 -4.23 -1.45"], "landing_from_below": ["Pd -1.80 1.04 -1.60", "Sn -1.38 0.80 0.94", "S -1.90 -1.25 -1.58", "Sn -3.65 4.16 -0.05", "S -1.83 3.23 1.55", "S -3.84 2.22 -1.60", "Sn -0.06 -2.27 -0.23", "S 1.73 -3.10 1.38", "S -0.01 -4.36 -1.55", "Sn 1.94 1.19 -0.23", "S 3.55 0.05 1.38", "S 1.74 -1.01 -1.52", "Sn 0.00 4.24 0.02", "S 1.85 3.14 1.45", "S 0.14 2.27 -1.58", "Sn 3.62 -2.09 -0.04", "S 3.63 -4.21 -1.47", "S 3.77 2.19 -1.55", "Sn -5.43 1.08 -0.05", "S -3.71 -0.03 1.55", "S -5.49 -1.06 -1.46", "Sn -1.85 -5.31 0.02", "Sn -3.67 -2.12 0.02", "S -1.79 -3.17 1.45", "S -3.67 -4.26 -1.43"], "deepest_minimum": ["Pd 0.00 0.00 -0.69", "Sn -2.02 1.16 0.21", "S -1.96 -1.13 -1.70", "Sn -3.67 4.26 0.02", "S -1.83 3.25 1.54", "S -3.65 2.11 -1.39", "Sn 0.00 -2.33 0.19", "S 1.89 -3.20 1.53", "S 0.00 -4.23 -1.40", "Sn 2.02 1.17 0.19", "S 3.72 -0.04 1.53", "S 1.95 -1.13 -1.70", "Sn 0.00 4.18 -0.10", "S 1.83 3.24 1.53", "S 0.00 2.26 -1.70", "Sn 3.62 -2.09 -0.11", "S 3.63 -4.26 -1.49", "S 3.66 2.11 -1.40", "Sn -5.52 1.05 0.02", "S -3.72 -0.04 1.54", "S -5.50 -1.02 -1.48", "Sn -1.85 -5.31 0.02", "Sn -3.62 -2.09 -0.11", "S -1.89 -3.20 1.53", "S -3.64 -4.26 -1.49"], "top_of_the_path": ["Pd -0.21 -0.14 0.39", "Sn -2.04 1.37 -0.38", "S -1.74 -1.01 -1.54", "Sn -3.69 4.29 -0.03", "S -1.90 3.17 1.40", "S -3.89 2.23 -1.67", "Sn 0.16 -2.47 -0.41", "S 1.79 -3.23 1.39", "S -0.01 -4.50 -1.69", "Sn 1.92 1.11 0.84", "S 3.88 -0.17 1.75", "S 1.95 -1.23 -1.57", "Sn -0.01 4.24 -0.02", "S 1.80 3.45 1.75", "S -0.09 2.32 -1.57", "Sn 3.66 -2.13 -0.02", "S 3.68 -4.26 -1.48", "S 3.42 1.98 -1.05", "Sn -5.54 1.05 -0.04", "S -3.57 0.09 1.29", "S -5.49 -1.05 -1.52", "Sn -1.86 -5.33 -0.05", "Sn -3.59 -2.07 -0.11", "S -1.71 -3.14 1.28", "S -3.65 -4.23 -1.52"]}, "run_times": ["relaxation with r²SCAN+rVV10 in our DFT code (3 atoms): 7 s on 8 vCPUs (AMD EPYC).", "starting structures, relaxed by the learned potential PET-MAD-S 1.6 (47 atoms): 28 s on 4 vCPUs (AMD EPYC).", "r²SCAN+rVV10 relaxations in our DFT code, with searches for lower electronic states, 21 runs (47 to 48 atoms): 24 to 139 s each on 16 vCPUs (AMD EPYC, Intel Xeon).", "a search for resting places and paths, by the learned potential PET-MAD-S 1.6 (48 atoms): 480 s on 8 vCPUs (Intel Xeon).", "r²SCAN+rVV10 climbing elastic band in our DFT code, with a search for lower electronic states at its top, 2 runs (48 atoms): 164 to 183 s each on 16 vCPUs (AMD EPYC).", "single points in our DFT code, with searches for lower electronic states, by r²SCAN+rVV10, rev-vdW-DF2, RPBE, 6 runs (1 to 48 atoms): 137 to 289 s each on 16 vCPUs (AMD EPYC, Intel Xeon).", "HSE06+rVV10 single point in our DFT code, started from r²SCAN+rVV10's, with searches for lower electronic states, 6 runs (1 to 48 atoms): 14 to 27 s each on one H200.", "single points in our DFT code, with searches for lower electronic states, by r²SCAN+rVV10 (47 atoms): 14 s on 16 vCPUs (AMD EPYC).", "r²SCAN+rVV10 relaxation of the solid metal in our DFT code (1 atoms): 17 s on 8 vCPUs (AMD EPYC)."]}